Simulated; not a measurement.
{"film": "amorphous In–Ga–Zn oxide (In:Ga:Zn = 1:3:2)", "defect": "one added H", "series": "Added H atoms in amorphous In–Ga–Zn oxide (In:Ga:Zn = 1:3:2), from site to site", "method": "Plane-wave PAW DFT in our DFT code, at the one k-point (¼, ¼, ¼) and at the film's own fixed lattice. r²SCAN found the structures, with the middle of a smooth cutoff at 330 eV in the searches and then at 540 eV. HSE06, DD-PBE0 and HISS are single points at those structures, at 510 eV. DD-PBE0 has 1/ε∞ = 0.294 of exact exchange, by the film's calculated ε∞, and HISS is a double range-separated hybrid. An even number of electrons was relaxed without spin, and then tested for a lower magnetic state in r²SCAN, but in the hybrids only at saddles with a narrow gap. \"HSE06, relaxed\" is no single point, but has each structure converged again in HSE06. At each charge DFT relaxed starting structures about the site, and for a full shell that stayed there a learned potential proposed more. The lowest form at the site was taken, which needn't be the lowest in the cell. Where hops were searched, it then settled, step by step, into any lower minimum that it reaches with its electrons kept, either over less than 0.2 eV or, if that minimum is no hop away, by a way no higher than its lowest hop. Values are for the settled form unless they say otherwise. H was searched throughout one sphere, of radius 3.5 Å about an O, so its forms lie at different places. At +1 it's a hydroxyl. At −1 it was searched as H⁻ on metal, and separately as a hydroxyl beside two electrons that metals trap within 4.2 Å of the H, and a level takes the lower of those in each method unless it says otherwise. That second search mostly began by drawing two metals together as the O between them made way. It had no learned potential, hops or settling, so how fast its form arises is unknown, and charge 0 wasn't started from it. A formation energy has the Fermi level at the conduction edge, counts O from ½O₂ and H from ½H₂ at rest, and has Kumagai and Oba's correction for a charge's images. A level (q/q′) is the Fermi level at which those charges tie. Levels are counted from the same method's conduction edge in the perfect cell, with its atoms at rest, so a negative one is in the gap and a positive one in the band. That edge is at Γ, from a 2×2×2 mesh. Electrons that spread over more than a quarter of the atoms are the band's, and give no value. Atoms' shares and charges, lengths and harmonic wavenumbers are r²SCAN's. A free energy adds the ideal gas and three modes for each atom that comes or goes, and no other change in the film's vibrations or edges. To see whether the glass itself had relaxed, each full shell's form was undone, with any missing O put back in the best of up to 25 holes. A form one hop away wasn't, and may include such a gain. It's the end of one of the lowest few hops, and others may end lower. In, Ga and Zn count as bonded to O within 2.65, 2.35 and 2.5 Å, and to H within 2.45, 2.2 and 2.25. A bond to O is broken or made if it passes that by 0.15 Å on both sides. Coordinates are in Å from the O, the vacant site, the H or the middle of two H.", "film's_making": "The film is modelled by 8 cubic, periodic and stoichiometric cells of 168 atoms, with no surface and no hydrogen of their own. A learned potential cooled each from a melt, at 10 K/ps from 1,900 to 700 K, at no pressure. r²SCAN relaxed the cells to zero pressure, though a cube keeps a shear stress of about 1 GPa, and aged them: it put a vacancy (neutral, and +2) or a proton at each O, or a hydride beside each metal atom, relaxed, undid that and relaxed again, and kept any form that was over 0.04 eV lower with no O–O or metal–metal bond. A wider search can still find lower ones. A sputtered or ALD film isn't made so, and its structure may differ.", "known_errors": "At 34 sites r²SCAN's search was repeated with twice the effort and another seed. Of their 60 forms, 49 kept their energy within 0.05 eV. Seven came out lower, by up to 0.4 eV (about 30% of r²SCAN's gap), and four higher, by up to 0.75. Forms in five compositions were relaxed again in cells eight times as large, in r²SCAN at the lower cutoff and with no new search. Some bare vacancies then gave their electrons to the band, and fell by 0.4 to 1.5 eV (30% of r²SCAN's gap or more), so the small cell can hold forms that a film wouldn't. They were all three neutral ones whose filled level lay within 0.3 eV of the conduction edge, three of 13 from there to 0.7, and seven of nine at +1 within 0.6, but none of 13 deeper forms. With electrons kept at the defect, 39 levels moved by 0.05 eV (root mean square; 4% of that gap), and 81 formation energies by 0.06, but 20 others, in which more than five atoms move over 0.5 Å, by 0.18 (15%). At the same structures, 16 r²SCAN levels differed in VASP by 0.04 eV, and 40 formation energies by 0.07 (root mean squares; 3 and 5% of the gap). From each method's conduction edge, 29 levels lay on average 0.57 eV higher in r²SCAN than in the RPA with G₀W₀'s edge, and 0.40 higher in HSE06 (19 and 14% of G₀W₀'s gap). DD-PBE0's and HISS's differed from the RPA's by 2 and 5% of it (root mean squares), though their gaps are 17% wider. Those tests were made before the hydroxyl was searched at −1. With about twice the starts its energy stayed within 0.05 eV at 17 of 24 sites, fell at six, by up to 0.3 eV (about 25% of r²SCAN's gap), and rose at one, by 0.4. A site then also starts from the whole cell's other minima, which lowered about one in eight, by a median of 0.3 eV and up to 1.2. Others may be missed by as much. In cells eight times as large, 20 forms with two electrons trapped beside one H were relaxed again too. Five of the nine whose filled level lay over r²SCAN's conduction edge or within 0.3 eV of it gave them to the band, but none of 11 deeper ones. With their electrons kept, their levels moved by 0.05 eV (root mean square; 3% of r²SCAN's gap). With the hydroxyl, 13 r²SCAN levels differed in VASP by 0.02 eV (2% of the gap), and 11 lay on average 0.57 eV over the RPA's, HSE06's 0.36 over, DD-PBE0's 0.04 under and HISS's 0.06 over (19, 12, 1 and 2% of G₀W₀'s gap). The correction for images puts its whole charge at the H, which by a model of two point charges lowers its level by about 0.02 eV.", "lab_check": "We found no measured thermodynamic level or formation energy of this defect in an amorphous film, so those and their trends with composition are unchecked. r²SCAN and HSE06 make H a shallow donor in crystalline ZnO, In₂O₃ and β-Ga₂O₃, as H or muonium is observed to be, while DD-PBE0 and HISS put its (+1/−1) level 0.3 eV under β-Ga₂O₃'s conduction edge. In dense amorphous InGaZnO₄ each method makes the lowest H⁺ stabler than the lowest H⁻ up to the conduction edge, in all eight cells, and in HSE06 no neutral atom was stable at any of 58 sites, as measured carriers and muons imply. A hydroxyl beside two trapped electrons, which was searched after that check, is stabler than the cell's lowest H⁺ at the edge in one of them in DD-PBE0 and HISS, and in none in r²SCAN or HSE06. With no bar set, H⁻'s filled level there (at the 50 or so sites where it stood out from the valence band) was on average 27% shallower in HSE06 than a measured state that grows with H but may be OH's, and 3 to 6% deeper in HISS and DD-PBE0. Five of hydrogen's harmonic wavenumbers in crystalline ZnO and In₂O₃ were 5.3% from measured ones in r²SCAN (root mean square, with the stretches' anharmonicity taken out), which just misses our bar of 5%. HSE06's gap of amorphous InGaZnO₄ is 21% under measured ones, and DD-PBE0's and HISS's are 8 to 9% over.", "cell": {"atoms": "In12 Ga36 Zn24 O96", "side_Å": 12.93, "film's_density_g/cm³": 5.48}, "site": "cell 7, site 155, an O that was chosen at random, apart from its cell's others", "cell's_gap_eV": {"r²SCAN": 1.64, "HSE06": 2.83, "DD-PBE0": 3.98, "HISS": 3.75, "HSE06, relaxed": 2.88}, "calculated_static_permittivity_in_the_correction": 11.3, "charges": [{"charge": "+1", "starting_structures": "59, of which 15 went to another place or bonding", "hydrogen_is": "a hydroxyl", "hydrogen": [{"nearest_O_Å": 0.975, "next_O_Å": 1.85, "between_those_O_Å": 2.78, "nearest_O's_metals": "Zn at 2.03 Å (4 O), In at 2.22 Å (5 O), Ga at 2.27 Å (5 O)", "Bader_charge_e": 0.58}], "from_the_chosen_site_Å": 3.21, "film's_change": {"furthest_move": "O by 0.72 Å", "move_over_0.5_Å": "2 O and 1 In", "bonds_broken": "1 In–O, 1 Ga–O and 1 Zn–O", "bonds_made": "2 In–O"}, "atoms_within_3.5_Å_xyz": "H 0.00 0.00 0.00; O -0.64 0.70 0.21; O 1.47 -1.11 0.16; Zn 0.09 -1.59 1.45; Zn 2.32 0.56 -0.50; In -0.74 1.74 -1.74; Zn -0.37 1.72 1.95; O 1.35 1.60 -1.88; O -1.46 -0.05 -2.47; Ga -2.66 0.19 1.11; O -1.83 -1.29 1.83; O 0.64 0.35 2.95; O 2.53 1.60 1.24; O -2.35 1.94 1.71", "H's_wavenumbers_cm⁻¹": [3493, 1065, 766], "formation_energy_eV": {"r²SCAN": -0.16, "HSE06": 0.13, "DD-PBE0": 0.61, "HISS": 0.54, "HSE06, relaxed": 0.16}, "of_which_the_images'_correction_in_r²SCAN_eV": 0.13, "to_add_for_a_free_energy_eV": {"for its H, against 0.05 bar of H₂": {"100 °C": 0.45}}}, {"charge": "0", "searched_without": "any start from the hydroxyl beside trapped electrons, which with one electron may be a form too, and the lowest", "starting_structures": "2, of which 1 gave electrons to the conduction band", "hydrogen_is": "H on metal", "hydrogen": [{"nearest_O_Å": 2.318, "its_metals": "In at 2.25 Å (4 O)", "Bader_charge_e": -0.05}], "from_the_chosen_site_Å": 3.28, "film's_change": {"furthest_move": "Zn by 0.11 Å"}, "formation_energy_eV": {"r²SCAN": 2.12, "HSE06": 2.33, "DD-PBE0": 2.34, "HISS": 2.38, "HSE06, relaxed": 2.32}}, {"charge": "−1", "searched_as": "H⁻ on metal", "starting_structures": "45, of which 17 went to another place or bonding and 4 gave electrons to the conduction band", "hydrogen_is": "H on metal", "hydrogen": [{"nearest_O_Å": 2.704, "its_metals": "In at 1.82 Å (4 O)", "Bader_charge_e": -0.44}], "from_the_chosen_site_Å": 3.49, "film's_change": {"furthest_move": "In by 0.39 Å"}, "atoms_within_3.5_Å_xyz": "H 0.00 0.00 0.00; In -0.57 1.02 1.39; Ga -1.89 1.37 -1.35; O 1.96 -1.56 -1.01; Ga 0.33 -2.34 -1.35; O -1.66 -0.74 2.04; O -2.36 -0.41 -1.34; O 1.47 1.52 1.82; O -1.58 2.32 0.14; Zn -2.44 -1.36 0.38; O -0.92 -2.71 -0.02; Zn -0.28 -2.22 1.87; O -0.47 1.59 -2.50; O 1.58 -1.74 1.94; O 2.09 1.69 -1.50; Ga 2.76 1.59 0.21; In 1.91 -0.08 -2.58; O 0.22 -1.48 -2.97; Ga 2.05 -0.10 2.66", "H's_wavenumbers_cm⁻¹": [1480, 680, 633], "highest_filled_Kohn–Sham_level_with_over_8%_on_H,_where_near_or_over_the_valence_edge_eV": {"r²SCAN": -1.26, "HSE06": -2.16, "DD-PBE0": -3.24, "HISS": -2.95, "HSE06, relaxed": -2.18}, "formation_energy_eV": {"r²SCAN": 0.92, "HSE06": 0.76, "DD-PBE0": 0.28, "HISS": 0.45, "HSE06, relaxed": 0.73}, "of_which_the_images'_correction_in_r²SCAN_eV": 0.12, "a_lower_form_one_hop_away": {"hop": "from H on metal to a hydroxyl", "barrier_in_r²SCAN_eV": 0.87, "formation_energy_eV": {"r²SCAN": 0.82, "HSE06": 0.59, "DD-PBE0": 0.13, "HISS": 0.39, "HSE06, relaxed": 0.55}}, "to_add_for_a_free_energy_eV": {"for its H, against 0.05 bar of H₂": {"100 °C": 0.29, "250 °C": 0.41}}}, {"charge": "−1", "searched_as": "a hydroxyl beside two trapped electrons", "starting_structures": "93, of which 34 went to another place or bonding, 14 gave electrons to the conduction band and 2 trapped their charge elsewhere in the film", "hydrogen_is": "a hydroxyl", "hydrogen": [{"nearest_O_Å": 0.966, "next_O_Å": 2.24, "between_those_O_Å": 3.07, "nearest_O's_metals": "Ga at 2.00 Å (5 O), In at 2.38 Å (6 O)", "Bader_charge_e": 0.54}], "trapped_electrons": {"of_the_highest_filled_level": "In with 3 O has 17% (and gains 0.63 e), Ga with 3 O has 15% (and gains 0.50 e)", "closest_of_those_metals": "In–Ga at 2.54 Å, against 3.30 in the perfect film"}, "from_the_chosen_site_Å": 2.73, "film's_change": {"furthest_move": "O by 3.09 Å", "move_over_0.5_Å": "2 O, 1 Zn and 1 In", "bonds_broken": "1 In–O, 1 Ga–O and 1 Zn–O", "bonds_made": "1 In–O, 1 Ga–O and 2 Zn–O"}, "atoms_within_3.5_Å_xyz": "H 0.00 0.00 0.00; O -0.57 0.03 -0.78; O 0.71 -1.31 1.67; Ga -0.49 -1.87 -1.40; O 0.43 1.84 1.47; O 1.38 -1.53 -1.30; O 2.48 0.37 0.80; Ga 2.11 -1.61 0.41; Ga 1.13 0.31 2.45; In -1.74 1.78 1.11; In 1.00 0.25 -2.55; Zn -1.14 -1.81 1.77; Ga 1.95 2.00 0.02; O -2.36 -0.21 1.79; O -1.77 -2.44 -0.09; O 1.33 2.14 -1.71; Ga -2.62 1.69 -1.27; Zn -3.22 -0.99 0.23; O -0.59 -1.19 -3.14", "H's_wavenumbers_cm⁻¹": [3721, 884, 691], "trapped_electrons'_Kohn–Sham_level_eV": {"r²SCAN": -1.35, "HSE06": -2.16, "DD-PBE0": -3.21, "HISS": -2.85, "HSE06, relaxed": -2.17}, "formation_energy_eV": {"r²SCAN": 0.51, "HSE06": 0.37, "DD-PBE0": -0.06, "HISS": 0.28, "HSE06, relaxed": 0.34}, "of_which_the_images'_correction_in_r²SCAN_eV": 0.1, "to_add_for_a_free_energy_eV": {"for its H, against 0.05 bar of H₂": {"100 °C": 0.44}}, "relaxed_at_+1,_in_r²SCAN_at_the_lower_cutoff": {"over_the_form_given_at_+1_eV": 0.35, "film's_furthest_atom_from_its_first_place_Å": 0.52}}], "level_(+1/−1)_from_the_conduction_edge_eV": {"r²SCAN": 0.34, "HSE06": 0.12, "DD-PBE0": -0.34, "HISS": -0.13, "HSE06, relaxed": 0.09}, "that_level_with_each_form_at_−1_eV": {"searched as H⁻ on metal": {"r²SCAN": 0.54, "HSE06": 0.32, "DD-PBE0": -0.17, "HISS": -0.05, "HSE06, relaxed": 0.29}, "searched as a hydroxyl beside two trapped electrons": {"r²SCAN": 0.34, "HSE06": 0.12, "DD-PBE0": -0.34, "HISS": -0.13, "HSE06, relaxed": 0.09}}, "that_level_with_the_lower_forms_one_hop_away_eV": {"r²SCAN": 0.34, "HSE06": 0.12, "DD-PBE0": -0.34, "HISS": -0.13, "HSE06, relaxed": 0.09}, "stable_charge_at_the_conduction_edge,_before_any_hop": {"r²SCAN": "+1", "HSE06": "+1", "DD-PBE0": "−1", "HISS": "−1", "HSE06, relaxed": "+1"}, "those_methods_agree_on_it": false, "note_on_the_runs": "A run of rough relaxations has up to four, with the time of all and the steps of the longest.", "run_times": ["rough r²SCAN relaxations of a search, in our DFT code, 31 runs (168 to 169 atoms): 55 to 618 s each on 8 vCPUs (AMD EPYC, Intel Xeon).", "relaxations with a learned potential, and not DFT, 2 runs (169 atoms): 4 to 6 s each on one shared H100.", "r²SCAN relaxation and single point, in our DFT code, 4 runs (169 atoms): 206 to 358 s each on 8 vCPUs (AMD EPYC, Intel Xeon).", "single points in HSE06, DD-PBE0, HISS, with the search for lower states, in our DFT code, 4 runs (168 to 169 atoms): 38 to 89 s each on one H200.", "HSE06 relaxation and single point, in our DFT code, 4 runs (168 to 169 atoms): 20 to 40 s each on one H200.", "r²SCAN force constants by finite differences, in our DFT code, 3 runs (169 atoms): 250 to 1,190 s each on 8 vCPUs (AMD EPYC, Intel Xeon).", "the molecule H₂ in each method, in our DFT code (2 atoms): 68 s on one H200.", "rough r²SCAN relaxations of a search, in our DFT code, 26 runs (168 to 169 atoms): 278 to 1,373 s each on 4 vCPUs (AMD EPYC, Intel Xeon).", "single points in HSE06, DD-PBE0, HISS, with the search for lower states, in our DFT code (169 atoms): 64 s on one H100.", "HSE06 relaxation and single point, in our DFT code (169 atoms): 28 s on one H100.", "rough r²SCAN relaxations of a search, in our DFT code (168 atoms): 10 s on one H200.", "r²SCAN relaxation and single point, in our DFT code (168 atoms): 14 s on one H200.", "single points in r²SCAN, HSE06, DD-PBE0, HISS, with the search for lower states, in our DFT code (168 atoms): 137 s on one H200.", "single points in HSE06, with the search for lower states, in our DFT code (168 atoms): 41 s on one H200."]}